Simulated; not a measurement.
{"formula": "Fe2Si", "space_group": "P-62m", "property": "surface energy and work function", "of": {"face": "(1 1 -2 0)", "terminations": ["Fe, with 2 Fe at 0.46 Å beneath it as cut", "2 Fe, with 3 Si at 0.85 Å beneath it as cut"]}, "method": {"name": "r²SCAN on a slab", "program": "dft", "known_error": "In our r²SCAN tests on four faces of Fe and Ni, work functions were 0.25 to 1.0 eV too low, and Fe's mean surface energy matched measurement; other magnets' are untested."}, "notes": ["The slab was started in the crystal's magnetic order, and no other was tried at the face.", "The surface stress is rough: in our test on one face of a metal, it went from 0.8 to 1.9 N/m with the mesh and the thickness.", "The moments are sizes, for each element's outermost atoms, however deep those lie. Each is within a sphere whose radius is about 0.4 of its atom's shortest bond, so a change in that bond at the face changes the value by that alone.", "The cut breaks 30.5 Fe–Fe (2.62 to 2.66 Å) and 27.5 Fe–Si (2.35 to 2.48 Å) bonds per nm², for the two new faces together.", "The slab's two sides differ, so its energy and stress are their means, and any pair of numbers is in the order of the terminations.", "The slab is bare and stoichiometric. A learned potential (PET-OMat) chose its cut and starting positions, from which r²SCAN relaxed it, with its middle held. A reconstruction may have been missed, and no other thickness was tried.", "The remaining notes are on the crystal's structure and ground state.", "r²SCAN puts the magnetic metals Cr, Fe and Co too low in energy beside many of their compounds, so one that has been made can seem unstable, most of all where that element is among its competing phases.", "r²SCAN can give a metal moments that are too large, or that the real one lacks, and can choose the wrong order."], "structure": {"cell": {"a": 6.334, "c": 2.987}, "sites": [["Fe", "3f", 0.3918, 0, 0], ["Fe", "3g", 0.732, 0, 0.5], ["Si", "1a", 0, 0, 0], ["Si", "2d", "1/3", "2/3", 0.5]], "relaxed_in": "r²SCAN", "starting_structure": "a calculated one from the Open Quantum Materials Database", "slab": {"atoms": 36, "thickness_A": 12.7, "surface_cell": {"a": 2.99, "b": 10.97, "gamma": 90.0}}}, "values": {"mean_surface_energy_J_per_m2": 2.3, "work_function_eV": [4.3, 4.15], "mean_tensile_surface_stress_averaged_over_directions_N_per_m": 0.7, "outer_atoms_move_out_from_slab_middle_A": [{"Fe": 0.04}, {"Fe": -0.17}], "moment_within_spheres_of_topmost_atoms_μB": [{"Fe": 2.8}, {"Fe": 2.5}], "their_moment_within_spheres_in_the_crystal_μB": [{"Fe": 2.0}, {"Fe": 2.0}]}, "ground_state": {"method": "r²SCAN", "program": "dft", "energy_above_hull_meV_per_atom": 14, "magnetic_order": "ferromagnetic"}, "notes_on_the_results": {"notes": ["Another cut of this face gives 2.31 J/m², as the mean of its two sides."]}, "run_times": {"this_property": ["The learned potential PET-OMat, first guess at the structure, which DFT may not use (9 atoms): 15 s on 4 vCPUs (AMD EPYC).", "The learned potential PET-OMat, screening and relaxations of candidate slabs, 3 runs (at most 96 atoms): from 49 s (1 face) to 3.3 min (10 faces) on 16 vCPUs, summing to 6.6 min.", "r²SCAN relaxation in a fixed cell, 4 runs (spin-polarised, cell with vacuum): from 56 s (18 atoms, 78 k-points, 5 steps) to 6.6 min (45 atoms, 36 k-points, 5 steps) on 16 vCPUs (Intel Xeon), summing to 14 min.", "r²SCAN single point, 7 runs (spin-polarised): from 66 s (9 atoms, 2,052 k-points) to 3.5 min (45 atoms, 64 k-points, cell with vacuum) on 16 vCPUs (Intel Xeon), summing to 15 min.", "Together these used 9.3 vCPU-hours.", "These runs were for 4 cuts of its faces together."]}}